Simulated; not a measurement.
{"formula": "SbS2", "space_group": "C2/m", "property": "Seebeck coefficient against doping and temperature", "of": {"carriers": "electrons"}, "method": {"name": "Boltzmann equation at a constant relaxation time, on HSE06's bands with spin–orbit coupling, as our own script fitted them to its levels and r²SCAN's", "program": "The DFT code and BoltzTraP2 26.3.1", "known_error": "In our only tests with gaps over 1 eV in r²SCAN, on three oxides and TiCoSb, whose gaps reach 2.2 eV, it fell short of all 14 measured coefficients, typically by a third. Our checks add no k-points between the lines that a note describes, so a value can occasionally be off by several times what they show, above all where many bands cross near an edge, as in a supercell."}, "notes": ["Each mass is that of one parabolic band with as many electrons and the same conductivity or Seebeck coefficient.", "The values without an axis are for grains of all orientations side by side. In so low a symmetry the axes are the conductivity's principal ones, which are found anew at each doping and temperature.", "While one sign of carrier conducts, the coefficient depends on how the relaxation time changes with energy, and not on its length. The second set of values has scattering in proportion to the density of states, which in doped crystals missed measurements by more, nearly always falling short, and sometimes had the wrong sign.", "The highest power factor is sought among the dopings of 10¹⁷ to 10²¹ per cm³ that give the coefficient the carriers' own sign, and leave the Fermi level within 0.5 eV of the gap.", "Doping only moves the Fermi level in the static crystal's bands, which is crude at 10²¹ per cm³. Phonon drag and polarons are left out, and whether the crystal can be so doped or so heated isn't calculated.", "The remaining notes are on the crystal's structure and ground state.", "The gap in r²SCAN+rVV10 is typically 20 to 30% too narrow, by our tests."], "structure": {"cell": {"a": 15.302, "b": 3.91, "c": 11.586, "beta": 124.03}, "sites": [["Sb", "4i", 0.1174, 0, 0.4148], ["Sb", "4i", 0.1868, 0, 0.0783], ["S", "4i", 0.168, 0, 0.8527], ["S", "4i", 0.2874, 0, 0.6442], ["S", "4i", 0.4187, 0, 0.4486], ["S", "4i", 0.4686, 0, 0.0597]], "relaxed_in": "r²SCAN+rVV10", "starting_structure": "a calculated one from the Open Quantum Materials Database"}, "values": {"net_doping_per_cm3": [1e+18, 1e+19, 1e+20, 1e+21], "seebeck_coefficient_microvolt_per_K": {"300 K": [-531, -334, -143, -35], "600 K": [-597, -398, -202, -61], "900 K": [-641, -442, -247, -89]}, "seebeck_coefficient_with_scattering_by_density_of_states_microvolt_per_K": {"300 K": [-504, -309, -134, 44], "600 K": [-578, -380, -184, 23], "900 K": [-608, -409, -210, -8]}, "seebeck_coefficient_by_axis_microvolt_per_K": {"best conducting": {"300 K": [-534, -337, -146, -32], "600 K": [-600, -401, -204, -55], "900 K": [-641, -443, -246, -81]}, "second": {"300 K": [-537, -339, -147, -35], "600 K": [-599, -401, -203, -64], "900 K": [-642, -444, -248, -95]}, "third": {"300 K": [-496, -298, -107, -85], "600 K": [-563, -365, -172, -120], "900 K": [-633, -436, -248, -148]}}, "conductivity_over_relaxation_time_1e18_per_ohm_m_s": {"300 K": [0.054, 0.54, 5.3, 37], "600 K": [0.051, 0.51, 4.9, 34], "900 K": [0.045, 0.45, 4.4, 31]}, "conductivity_over_relaxation_time_by_axis_1e18_per_ohm_m_s": {"best conducting": {"300 K": [0.11, 1.1, 11, 80], "600 K": [0.11, 1.1, 10, 73], "900 K": [0.094, 0.94, 9.2, 64]}, "second": {"300 K": [0.036, 0.36, 3.7, 25], "600 K": [0.035, 0.35, 3.5, 24], "900 K": [0.031, 0.31, 3.1, 22]}, "third": {"300 K": [0.017, 0.16, 1.3, 6.1], "600 K": [0.012, 0.11, 1.0, 6.5], "900 K": [0.0093, 0.092, 0.85, 6.7]}}, "undoped_seebeck_coefficient_microvolt_per_K": {"900 K": 66}, "undoped_seebeck_coefficient_with_scattering_by_density_of_states_microvolt_per_K": {"900 K": -74}, "undoped_seebeck_coefficient_by_axis_microvolt_per_K": {"best conducting": {"900 K": -156}, "second": {"900 K": 463}, "third": {"900 K": -259}}, "undoped_conductivity_over_relaxation_time_1e18_per_ohm_m_s": {"900 K": 0.00036}, "undoped_conductivity_over_relaxation_time_by_axis_1e18_per_ohm_m_s": {"best conducting": {"900 K": 0.00062}, "second": {"900 K": 0.00039}, "third": {"900 K": 5.6e-05}}, "undoped_carriers_of_each_sign_per_cm3": {"900 K": 3800000000000000.0}, "fermi_level_above_the_conduction_band_bottom_eV": {"300 K": [-0.1, -0.03, 0.04, 0.3], "600 K": [-0.24, -0.12, 0.01, 0.27], "900 K": [-0.41, -0.23, -0.04, 0.24]}, "conductivity_mass_in_electron_masses": {"300 K": [0.52, 0.52, 0.53, 0.76], "600 K": [0.56, 0.56, 0.57, 0.82], "900 K": [0.63, 0.63, 0.65, 0.91]}, "seebeck_mass_in_electron_masses": {"300 K": [1.3, 1.3, 1.2, 1.2], "600 K": [1.1, 1.1, 1.1, 1.0], "900 K": [1.0, 1.0, 1.0, 1.0]}, "highest_power_factor_over_relaxation_time_1e10_W_per_m_K2_s": {"300 K": 11, "600 K": 21, "900 K": 31}, "doping_at_that_power_factor_per_cm3": {"300 K": 8e+19, "600 K": 1e+20, "900 K": 3e+20}, "seebeck_coefficient_at_that_power_factor_microvolt_per_K": {"300 K": -162, "600 K": -170, "900 K": -167}, "gap_of_these_bands_eV": 1.69}, "ground_state": {"method": "r²SCAN+rVV10", "program": "dft", "energy_above_hull_meV_per_atom": 7, "magnetic_order": "none"}, "notes_on_the_results": {"notes": ["The bands are r²SCAN's, corrected by a fit to HSE06's own levels at 41 k-points. Near the edges the fit misses a point that is left out of it by about 4 meV, on average.", "The bands have a gap of 1.69 eV, against a gap of 1.31 eV in r²SCAN with spin–orbit coupling.", "Within 0.3 eV of their bottom, the conduction bands have minima at a point near k = (0.58, 0, −0.22) (2 valleys), at the zone-boundary point k = (1, 0, 0) (one valley), at a point near k = (0.83, 0, −0.11) (2 valleys, 0.26 eV higher) and at a point near k = (0.78, 0.22, −0.41) (4 valleys, 0.26 eV higher). Here k is in the reciprocal axes of the conventional cell. Valleys with a barrier of under 15 meV between them count as one. Where two bands cross, the interpolation can make the crossing look like a valley.", "The sums count the calculated bands' states within 1.2 eV of the band edges, with BoltzTraP2's limit on the Fermi function's argument (fd._FD_XMAX) set to 60. For the second set, our script finds the mean squared velocity at each energy in bins of 0.005 meV, on up to eight randomly shifted k-meshes.", "BoltzTraP2 interpolated the bands from 883 k-points that symmetry leaves distinct, and misses further points near the edges by about 1 meV. The crystal's lattice planes lie up to 9.6 Å apart, so each k-point near a band edge was put on a line of 12 across the zone, at right angles to those planes. As a check, the sums were repeated with lines of half as many, and with a Fourier series that is smoother from one line to the next, each time with other random shifts. That changes the given tables of Seebeck coefficients and conductivities by 2% or less, with a coefficient's size taken as at least 86 μV/K and at most 500.", "The undoped values hang on the gap, and the coefficient above all on the assumption that electrons and holes have the same relaxation time. At 900 K the two sets disagree even in its sign, so the bands alone don't settle it. At 900 K they hold only for a perfect crystal, since a real one's defects can outnumber so few carriers. At 300 and 600 K so few carriers cross the gap that they aren't given."]}, "run_times": {"this_property": ["r²SCAN single point, 2 runs (12 atoms): 7 s (36 k-points) and 11 s (144 k-points) on 4 vCPUs (AMD EPYC).", "r²SCAN single point with band energies (12 atoms, 36 k-points, bands at 99 k-points): 7 s on 16 vCPUs (AMD EPYC).", "r²SCAN single point with band energies, 3 runs (12 atoms, 36 k-points): from 12 s (bands at 29 k-points) to 15 s (bands at 49 k-points) on 4 vCPUs (AMD EPYC), summing to 41 s.", "r²SCAN+SOC single point with band energies, 7 runs (12 atoms, 36 k-points): from 15 s (bands at 11 k-points) to 36 s (bands at 104 k-points) on 16 vCPUs, summing to 2.6 min.", "Gaussian-process model of a hybrid's correction to the bands, 3 runs: 3 s each on 4 vCPUs (AMD EPYC), summing to 9 s.", "HSE06+SOC single point with band energies, 2 runs (12 atoms, 24 k-points, light settings): 2.0 min (bands at 12 k-points) and 2.1 min (bands at 18 k-points) on 16 vCPUs (AMD EPYC).", "r²SCAN+SOC single point with band energies, 4 runs (12 atoms, 36 k-points): from 21 s to 2.1 min (both of those: bands at 103 k-points) on 16 vCPUs (Intel Xeon), summing to 3.3 min.", "BoltzTraP2, band interpolation and Boltzmann transport, 3 runs (12 atoms, 11 bands): from 13 s to 20 s (both of those: 883 irreducible k-points) on 4 vCPUs (AMD EPYC), summing to 50 s.", "BoltzTraP2, band interpolation and search for valleys (12 atoms, 11 bands, 475 irreducible k-points): 5 s on 4 vCPUs (AMD EPYC).", "Together these used 2.8 vCPU-hours."]}}